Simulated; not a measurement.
{"material": "MnSb on AlGaN₂(000-1)", "family": "contacts to nitride semiconductors", "design": {"semiconductor": "AlGaN2", "face": "(000-1)", "contact": "MnSb"}, "method": "Our DFT code. The contact is strained by up to 7% to fit the semiconductor's face, in up to eight orientations. For each, the learned potential PET-MAD searches where the two crystals end and how their outer atoms lie. Cells are ranked by its interface energy plus its energy for straining 1 nm of the contact. The lowest four, of those within 0.4 J/m² of the lowest, are relaxed in r²SCAN with PAW at 480 eV. Each alternates semiconductor and contact, with no vacuum and two interfaces, which are searched separately. Unless the face is polar, its barrier is the mean of the two. The electrostatic potential in the semiconductor's middle places the bulk's HSE06 band edges against r²SCAN's Fermi level, and the result is the mean over the cells. A cell's k-mesh is shifted to leave out the zone's centre and its other high-symmetry points, so that r²SCAN's narrow gap holds the Fermi level back less. VASP supplied the edges' small steps from the k-mesh to the true extrema, and the valence edge's rise by spin–orbit coupling.", "check_against_measurements": {"summary": "This method failed its comparison with measurements on such contacts. Against published electron barriers of 13 contacts on GaN and AlN, it was 1.16 eV off (root mean square), though studies of n-type and p-type layers differ by more than that among themselves. Within one study, the difference between two contacts was 1.00 eV off, which is worse than the 0.42 eV of predicting none. AlGaN₂, BN, most compounds and interface energies are unchecked. That comparison came before the search was made to favour stoichiometric faces, and a rerun of most of its cases was still worse than predicting none. The calculated gaps of GaN and AlN are 3.15 and 5.61 eV, against a measured 3.43 (Liu et al., MRS Proceedings) and 6.02 (Physical Review B 82, 075208, 2010). So these values are this method's, and aren't known to be a real contact's.", "properties": {}}, "no_result": "1 of its 1 cells gave no result, as their electrons didn't reach self-consistency, their distances or energies were impossible, or their runs were lost.", "run_times": ["structure search with the learned potential PET-MAD (177 atoms): 1,092 s on 16 vCPUs (AMD EPYC)."]}